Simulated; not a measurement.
{"formula": "AcAg2Zn3", "space_group": "P6/mmm", "property": "orbital make-up of the electronic states", "method": {"name": "r²SCAN, with Löwdin's projections of the states", "program": "our DFT code", "known_error": "In our tests on 61 crystals, our DFT code and VASP agreed within 0.05 eV on a centre and 1 point on a share nine times in ten, but another choice of orbitals often changes a share by 10 to 60% of itself, and typically moves a centre by 0.1 eV, or by 0.3 for an early metal's d and 0.7 for a metal's p."}, "notes": ["Our DFT code projects the states on free atoms' orbitals, made orthogonal by Löwdin's method, and our own script averages over energy, so counts and shares are approximate.", "A shell's centre is the mean energy of the middle 80% of its filled states, over all its element's atoms, and its marks are the means around their 10% and 90% points. Its count includes its share of the bonds, so a formally empty shell has one too.", "In our tests against measurement (in arXiv:1505.05245 and arXiv:2007.11150), r²SCAN put the d states of Zn and Cd 1.6 to 3.2 eV too high.", "Energies are from the Fermi level, and states are counted down to −12 eV, or −17 for Ac 6d and Zn 3d. A shell may have gaps between its marks, so its centre is a mean and needn't be a level. Weight in a distant band can pull a mark far out, and the centre too.", "Densities of states are of both spins, and are converged to about 5%, except beside narrow peaks and in dips. Those at the Fermi level are averaged over about 0.1 eV, so beside a steep edge they take in its tail.", "The d shell of Ac is wide enough to take in part of the neighbours' states, so its weight in the filled states and at the Fermi level can be too high.", "The f shell of Ac is empty in the free atom, so its count is mixed in from other states, and its weight in the filled states and at the Fermi level depends much on the projection.", "The values leave out spin–orbit coupling."], "caution": "Some of these results are doubtful; see the notes after them.", "structure": {"cell": {"a": 5.593, "c": 4.467}, "sites": [["Ac", "1a", 0, 0, 0], ["Ag", "2c", "1/3", "2/3", 0], ["Zn", "3g", 0.5, 0, 0.5]], "relaxed_in": "r²SCAN", "starting_structure": "a guess, made by putting other elements into another crystal's structure, and relaxing or resizing it with learned potentials"}, "values": {"filled_shells": {"Ac 6d": {"electrons_per_atom": 3.0, "centre_eV": -2.2, "lower_mark_eV": -6.4, "upper_mark_eV": -0.2}, "Ac 5f": {"electrons_per_atom": 0.5, "centre_eV": -3.04, "lower_mark_eV": -6.6, "upper_mark_eV": -0.3}, "Ag 4d": {"electrons_per_atom": 9.8, "centre_eV": -5.31, "lower_mark_eV": -6.3, "upper_mark_eV": -4.5}, "Zn 3d": {"electrons_per_atom": 10.0, "centre_eV": -7.38, "lower_mark_eV": -7.7, "upper_mark_eV": -6.8}}, "states_at_the_fermi_level_per_eV_per_atom": 0.5, "mean_states_per_eV_per_atom_in_ranges_from_the_fermi_level": {"−1.5 to 0 eV": 0.44, "−0.3 to 0 eV": 0.52, "0 to 0.3 eV": 0.44, "0 to 1.5 eV": 0.34}, "shares_at_the_fermi_level_percent": {"Ac 6d": 40, "Ac 5f": 7, "Ag 4d": 3, "Zn 3d": 1, "the rest": 49}, "states_at_the_fermi_level_per_eV_per_atom_of_its_element": {"Ac 6d": 1.21, "Ac 5f": 0.2, "Ag 4d": 0.051, "Zn 3d": 0.008}}, "ground_state": {"method": "r²SCAN", "program": "our DFT code", "energy_above_hull_meV_per_atom": 2, "magnetic_order": "none"}, "notes_on_the_results": {"notes": ["Within 1.5 eV of the Fermi level the density of states, per eV and atom and averaged over about 0.1 eV, is highest (0.53) at −0.10 eV. It stays above half of that from −1.83 to +1.23 eV, which reaches beyond those 1.5 eV. Within 1.5 eV of the Fermi level it is lowest (0.24) at +1.35 eV.", "The rest of the states lies in shells that aren't named, such as most elements' outer s, or in no orbital, as between the atoms. At the Fermi level it is so large that the named shells are a poor description. Most metals' empty p shells aren't projected on, so their neighbours' counts and shares take in part of that weight."]}, "run_times": {"this_property": ["Our DFT code, r²SCAN single point with density of states (6 atoms, 8×8×8 k-mesh, 2,940-point k-mesh for the density of states): 41 s on 4 vCPUs (Intel Xeon)."]}}